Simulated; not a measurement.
{"material": "an amorphous solid of 49.3% PbO, 50.7% SiO₂ by moles", "nominal_atomic_percent": {"O": 60.12, "Pb": 19.65, "Si": 20.23}, "how_its_cells_were_made": "The learned potential PET-MAD-S 1.6 cooled 6 melts of about 99 atoms (starting temperature 3600 to 4400 K) at 78 to 96 K/ps, with its pressure corrected to DFT's, to 45% of their starting temperature, and then to 300 K in a few ps. VASP, in r²SCAN+rVV10 without spin, then relaxed each glass's atoms and volume at 0 K. Springs kept the hot anions from pairing. So fast a quench leaves more disorder than a real glass has, and the composition may really crystallise or unmix.", "cell": "Number 5 of 6. One cell's values scatter about the glass's.", "atoms_in_the_cell": {"O": 59, "Pb": 19, "Si": 20}, "structure": {"method": "A learned potential's quench, last relaxed in r²SCAN+rVV10 by our DFT code.", "cubic_cell_side_angstrom": 11.646, "positions_angstrom": {"O": [[2.13, 0.15, 5.82], [2.77, 5.06, 5.96], [3.8, 5.91, 8.22], [0.42, 10.67, 2.18], [7.45, 8.37, 2.21], [5.58, 1.88, 8.79], [9.81, 3.71, 5.79], [8.05, 2.8, 8.88], [4.6, 10.34, 5.57], [4.81, 5.94, 10.72], [5.19, 2.29, 11.42], [2.55, 8.26, 3.99], [7.31, 8.54, 6.79], [9.5, 11.12, 2.52], [1.14, 9.33, 0.0], [0.1, 1.92, 5.95], [11.54, 6.61, 10.95], [10.93, 1.49, 1.68], [5.38, 11.52, 10.39], [6.63, 2.97, 6.7], [5.28, 2.65, 2.3], [11.45, 5.52, 1.8], [2.72, 8.87, 7.28], [5.43, 1.4, 4.57], [9.41, 9.58, 8.17], [6.61, 7.24, 4.43], [2.25, 4.7, 3.42], [7.19, 1.12, 1.14], [7.15, 3.47, 3.97], [11.38, 3.33, 3.71], [2.93, 9.8, 1.9], [7.97, 0.4, 9.85], [8.84, 0.69, 7.28], [3.23, 1.38, 9.78], [10.75, 4.09, 11.49], [9.16, 6.21, 0.43], [1.71, 4.24, 8.28], [2.97, 7.16, 1.45], [10.54, 10.67, 4.92], [4.62, 3.99, 4.42], [1.34, 6.65, 7.43], [1.95, 0.22, 0.46], [10.27, 1.61, 9.37], [9.6, 1.42, 4.4], [8.15, 7.67, 9.28], [0.22, 8.8, 6.33], [2.24, 1.96, 7.63], [1.09, 2.63, 10.05], [10.53, 11.22, 11.64], [6.02, 4.53, 8.8], [2.5, 2.59, 5.03], [6.04, 6.1, 2.06], [6.79, 9.94, 8.84], [7.2, 3.7, 0.75], [7.27, 9.97, 11.44], [0.66, 8.72, 8.96], [3.67, 3.76, 9.66], [7.93, 10.9, 4.55], [4.87, 8.39, 2.85]], "Pb": [[11.01, 3.86, 9.17], [1.97, 7.51, 10.72], [0.21, 8.87, 4.12], [7.8, 4.63, 5.8], [10.87, 10.98, 7.17], [4.38, 8.08, 5.66], [8.43, 8.42, 4.97], [8.13, 4.98, 2.27], [6.68, 0.28, 6.24], [0.22, 5.48, 3.96], [6.73, 10.6, 1.9], [9.19, 1.99, 0.07], [4.12, 5.19, 1.16], [0.79, 3.13, 1.47], [10.4, 8.79, 10.34], [3.67, 0.0, 4.01], [0.84, 0.28, 10.18], [7.19, 7.32, 11.25], [3.52, 10.93, 7.5]], "Si": [[3.03, 4.09, 4.68], [4.59, 5.07, 9.4], [1.7, 1.69, 6.13], [2.41, 5.45, 7.49], [3.26, 8.32, 2.53], [6.54, 3.08, 8.29], [10.7, 5.67, 0.35], [9.39, 11.49, 4.13], [7.94, 8.89, 8.24], [5.67, 2.85, 3.89], [6.25, 2.41, 1.01], [1.21, 8.29, 7.5], [10.78, 11.53, 1.55], [10.6, 2.61, 4.95], [1.66, 10.42, 1.07], [6.27, 7.5, 2.87], [8.8, 1.32, 8.75], [2.42, 2.81, 9.09], [4.8, 1.38, 10.14], [6.87, 10.87, 10.17]]}}, "density": {"method": "The volume that VASP's r²SCAN+rVV10 gave after the learned potential's quench.", "known_error": "It was 4% from the measured density (root mean square) in 45 oxide glasses and dense films.", "g_per_cm3": 5.72}, "thermal_conductivity": {"method": "Calculated by the harmonic theory of Allen and Feldman, in r²SCAN+rVV10 without spin, by our plane-wave PAW DFT code. That relaxed the cell's atoms again at its volume, to 0.003 eV/Å, and found its force constants by perturbation theory, at 500 eV and Γ. They were interpolated to 4×4×4 wavevectors, with the long-ranged forces of the Born charges. A mode's diffusivity sums its couplings to the others by the heat flux, and we gave that sum's delta function a Gaussian's standard deviation of 1.2 meV, which is four spacings of the lower half of the modes. The modes have Bose–Einstein statistics, and the structure is frozen at every temperature. Anharmonicity, the long free paths of sound waves, any electrons' heat and a film's interfaces are left out.", "known_error": "It usually reads low, and it failed its check on films. For about 55 bulk oxide glasses at room temperature, it gave a median 0.8 of the measured value, and 0.65 to 1.1 for eight in ten. About a quarter of those were measured as diffusivities, which we multiplied by our own heat capacities. For 19 oxide and nitride films the median was 0.8 too, but that range was 0.5 to 1.6, and it predicted the changes between one laboratory's films no better than assuming none. In–Zn and In–Ga–Zn oxides read 0.45 to 0.75, and no oxide of Hf or Zr could be checked. Other temperatures are nearly unchecked, and the cold values can be much lower still, as Si₃N₄'s was at 100 K.", "cautions": ["Some of these results are doubtful; see the notes after them."], "at_300_k_w_per_m_k": 0.41, "along_x_y_and_z_at_300_k_w_per_m_k": [0.413, 0.362, 0.455], "by_temperature_w_per_m_k": {"100 K": 0.246, "150 K": 0.308, "200 K": 0.352, "250 K": 0.385, "300 K": 0.41, "400 K": 0.445, "500 K": 0.467, "600 K": 0.481}, "notes_on_the_results": {"cautions": ["In this cell, some interpolated modes away from Γ are imaginary, and are left out."]}}, "dielectric_response": {"method": "Perturbation theory in r²SCAN+rVV10 by our DFT code, on a shifted 2×2×2 mesh, with the ions' part from the harmonic modes at Γ. One soft mode can dominate that part in a cell.", "known_error": "These weren't themselves checked against measurements. In 356 oxide cells both constants were a median 2% above those of a method in VASP, whose static constant erred by about 25% against measured oxides. That one was 1.6 to 1.8 times too high for five of nine films with much La or Zr, and only 0.4 to 0.6 of the four highest measured constants, those of Nb₂O₅, SrTa₂O₆, LaLuO₃ and a bismuth borate.", "electronic_dielectric_constant": 3.48, "static_dielectric_constant": 16.8, "mean_born_charges_e": {"O": -2.05, "Pb": 2.81, "Si": 3.38}}, "run_times": ["r²SCAN+rVV10 relaxation, perturbation theory with a field and Allen–Feldman sums in our DFT code (98 atoms): 707 s on 16 vCPUs (AMD EPYC)."]}